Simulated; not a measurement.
{"formula": "Am(OH)2Cl", "space_group": "P2_1/m", "property": "effective masses", "method": {"name": "r²SCAN without spin–orbit coupling or phonons, as the bare bands' conductivity masses, averaged over each edge's carriers at 300 K", "program": "The DFT code and BoltzTraP2 26.3.1"}, "notes": ["A carrier's mass is the harmonic mean over directions.", "The distance to the next band is the least at one k-point, among the states within 0.1 eV of the edge.", "The moments are held in their order, which a real crystal may have lost at 300 K. Another order, even of nearly the same energy, can halve or double a heavy mass.", "Values are capped at 50 mₑ. A heavier mass is only rough, and the interpolation's noise can make it far too light.", "In reality an actinide's 5f bands are much changed by spin–orbit coupling and by correlation, which are left out, so the figures for any edge that is made of them are only a rough guide.", "The remaining notes are on the crystal's structure and ground state.", "Nearly all the compounds of Am from which the hull is built are copies of like elements' compounds, so a missing competing phase is likelier than usual.", "A partly filled 5f shell has several states in r²SCAN, and a calculation can end in one that is up to 0.1 eV per atom above the lowest, with another gap and another ranking of the magnetic orders. In our tests against measurement, r²SCAN bound trivalent americium too weakly, by about 0.8 eV for each Am atom, and tetravalent by 0.4. So it can make americium divalent where it really isn't.", "The ground state's moments on americium are the spins alone, without the orbital moments that spin–orbit coupling brings. In trivalent americium, the usual kind, the orbital moment cancels the spin, so americium may really have no moment.", "r²SCAN puts the filled 5f levels of americium too high and the empty ones too low, so the real gap may be much wider than r²SCAN's, as it was by 1.5 to 2 eV in our tests of three dioxides.", "With spin–orbit coupling a gap in r²SCAN is usually too narrow, so it needn't be nearer the real one than the gap without.", "r²SCAN can choose the wrong magnetic order, or give one to a crystal that really has none."], "caution": "Some of these results are doubtful; see the notes after them.", "values": {"electron_mass_mₑ": 31, "electron_masses_by_direction_mₑ": {"along b": 12, "along c": "over 50", "normal to the bc plane": "over 50"}, "electron_density_of_states_mass_mₑ": 21, "effective_density_of_conduction_states_at_300_K_per_cm3": 2.3e+21, "distance_to_the_next_conduction_band_of_its_spin_eV": 0.0, "hole_mass_mₑ": "over 50", "hole_masses_by_direction_mₑ": {"along b": 31, "along c": 41, "normal to the bc plane": "over 50"}, "hole_density_of_states_mass_mₑ": 28, "effective_density_of_valence_states_at_300_K_per_cm3": 3.7e+21, "distance_to_the_next_valence_band_of_its_spin_eV": 0.0}, "structure": {"cell": {"a": 6.155, "b": 3.88, "c": 6.866, "beta": 113.68}, "sites": [["Am", "2e", 0.1845, 0.25, 0.3651], ["O", "2e", 0.082, 0.25, 0.6692], ["O", "2e", 0.6055, 0.25, 0.4263], ["H", "2e", 0.2099, 0.25, 0.8091], ["H", "2e", 0.6121, 0.25, 0.2881], ["Cl", "2e", 0.7417, 0.25, 0.9384]], "relaxed_in": "r²SCAN", "starting_structure": "a guess, made by putting other elements into another crystal's structure, with its cell estimated from like compounds, by learned potentials and a fit to DFT's volumes"}, "ground_state": {"method": "r²SCAN", "program": "dft", "energy_above_hull_meV_per_atom": 0, "magnetic_order": "antiferromagnetic"}, "notes_on_the_results": {"notes": ["Electrons: 11.8 mₑ along b, 90 along c and over 4100 normal to the bc plane, with a harmonic mean of 31.1. Their density-of-states mass, with all bands and valleys, is 20.6 mₑ. At the edge's own wavevector, the next band of its spin lies 0.23 eV higher. Among the states within 0.1 eV of the edge, that vertical distance falls to zero.", "Holes: 30.6 mₑ along b, 41.1 along c and 3300 normal to the bc plane, with a harmonic mean of 52. Their density-of-states mass, with all bands and valleys, is 27.9 mₑ. At the edge's own wavevector, the next band of its spin lies 0.08 eV lower. Among the states within 0.1 eV of the edge, that vertical distance falls to zero.", "The gap of these bands, 0.66 eV, is well under HSE06's, 3.37, so their edges may be other states than the real ones, or have other shapes.", "The magnetic cell is twice as large as the crystal's primitive cell. That folds the bands, so the next band can be the same one, brought from another wavevector."], "on_the_method": {"known_error": "We have no test on magnets or on bands as narrow as its electrons' and holes', whose masses depend strongly on the functional, and whose real carriers often hop as small polarons."}}, "run_times": {"this_property": ["r²SCAN single point with band energies, 6 runs (24 atoms, 144 k-points, spin-polarised): from 35 s (bands at 2 k-points) to 1.7 min (bands at 320 k-points) on 16 vCPUs (Intel Xeon), summing to 7.3 min.", "BoltzTraP2, band interpolation and Boltzmann transport (24 atoms, 18 bands, 277 irreducible k-points): 7 s on 4 vCPUs (AMD EPYC).", "Together these used 1.9 vCPU-hours."]}}